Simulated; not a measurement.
{"formula": "Fr2NiF5", "space_group": "P4/mmm", "property": "magnetic ground state among collinear orders", "method": {"name": "r²SCAN+U (U = 2.4 eV on Ni)", "program": "dft", "known_error": "On oxides and halides with a U in our tests, it told rightly whether a magnet has a net moment or is an antiferromagnet in 158 of 184, missed measured ordered moments by 0.3 μB on average, and gave an order to 10 of 11 that really have none."}, "notes": ["The moments are spins alone, and a site's is that within a sphere whose radius is about 0.4 of its atom's shortest bond.", "The values with spin–orbit coupling rest on a further run, with no atom moved and the spins started along c. All the others leave it out.", "Nearly all the compounds of Fr from which the hull is built are copies of like elements' compounds, so a missing competing phase is likelier than usual.", "In our tests on five chlorides and bromides, the gap in r²SCAN with a U was up to 1.5 eV too narrow. We have tested no fluoride, whose gap may be several eV too narrow."], "caution": "Some of these results are doubtful; see the notes after them.", "structure": {"cell": {"a": 6.543, "c": 4.151}, "sites": [["Fr", "2e", 0, 0.5, 0.5], ["Ni", "1a", 0, 0, 0], ["F", "1b", 0, 0, 0.5], ["F", "4j", 0.1962, 0.1962, 0]], "relaxed_in": "r²SCAN+U (U = 2.4 eV on Ni)", "starting_structure": "a guess, made by putting other elements into another crystal's structure, with its cell estimated from like compounds, by learned potentials and a fit to DFT's volumes"}, "values": {"magnetic_order": "antiferromagnetic", "kind_of_order_is_decided_in_this_method": true, "net_moment_μB_per_formula_unit": 0.0, "site_moments_μB": {"Ni": [0.92, -0.92]}, "with_spin_orbit": {"sizes_of_spin_moments_μB": {"Ni": 0.91}}, "without_it_on_the_same_k_points": {"sizes_of_spin_moments_μB": {"Ni": 0.92}}, "list_of_orders": [{"order": "the ground state's order (spins opposed in all of the Ni–Ni pairs at 4.18 Å and none at 6.53 Å)", "energy_meV_per_magnetic_atom": -60}, {"order": "spins opposed in all of the Ni–Ni pairs at 4.18 Å and half at 6.53 Å", "energy_meV_per_magnetic_atom": -60}, {"order": "spins opposed in all of the Ni–Ni pairs at 4.18 Å and all at 6.53 Å", "energy_meV_per_magnetic_atom": -60}, {"order": "spins opposed in none of the Ni–Ni pairs at 4.18 Å and half at 6.53 Å", "energy_meV_per_magnetic_atom": 0.0}, {"order": "parallel spins", "energy_meV_per_magnetic_atom": 0}]}, "ground_state": {"method": "r²SCAN+U", "program": "dft", "energy_above_hull_meV_per_atom": 0}, "notes_on_the_results": {"notes": ["By their coarse meshes of k-points, the list's energies can be several meV off.", "Spins are opposed in all of the Ni–Ni pairs at 4.15 Å. The spins form alternating (001) layers, 4.2 Å apart. The pairs that F bridges at over 140° are Ni–F–Ni at 4.15 Å (180°), all opposed.", "This is the lowest state found from seven collinear starts. The list's distances and energies, per Ni, are from rougher runs with fewer k-points, on the structure relaxed from parallel spins. With the two compared states relaxed and with the full k-points, this state lies 61 meV per Ni below parallel spins. The list leaves out further states, from +0.1 up.", "The electrons with a U may settle in several states, and this is the lowest that a search found in this cell."]}}